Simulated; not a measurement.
{"formula": "BaSr2Ca2", "space_group": "P4/mbm", "property": "magnetic ground state among collinear orders", "method": {"name": "r²SCAN", "program": "dft", "known_error": "On metals with no moment on V to Ni or in an f shell in our tests, it told rightly whether a magnet has a net moment or is an antiferromagnet in 4 of 7, gave moments to 7 of 18 that have no magnetic order, and made weak magnets' moments several times too large. Its competing phases and elements may have used any of our builds. Put on one zero, their energies agreed within 0.13 meV per atom in nine of ten, but about one magnetic run in fifty ended in another state."}, "notes": ["The moments are spins alone, and a site's is that within a sphere whose radius is about 0.4 of its atom's shortest bond."], "caution": "Some of these results are doubtful; see the notes after them.", "structure": {"cell": {"a": 11.14, "c": 4.386}, "sites": [["Ba", "2a", 0, 0, 0], ["Sr", "4h", 0.1692, 0.6692, 0.5], ["Ca", "4g", 0.3752, 0.8752, 0]], "relaxed_in": "r²SCAN", "starting_structure": "a calculated one from the Alexandria database"}, "values": {"magnetic_order": "ferromagnetic", "kind_of_order_is_decided_in_this_method": true, "net_moment_μB_per_formula_unit": 0.7, "magnetisation_T": 0.03, "site_moments_μB": {"Ba": [0.14, 0.05], "Sr": 0.04, "Ca": 0.05}, "spin_polarisation_at_fermi_level_percent": -6, "list_of_orders": [{"order": "parallel spins", "energy_meV_per_magnetic_atom": -128}, {"order": "spins opposed in half of the Ba–Ba pairs at 8.01 Å (0.2 μB on Ba)", "energy_meV_per_magnetic_atom": -0.6}, {"order": "parallel spins (0.2 μB on Ba)", "energy_meV_per_magnetic_atom": 0}, {"order": "no moments", "energy_meV_per_magnetic_atom": 264}]}, "ground_state": {"method": "r²SCAN", "program": "dft", "energy_above_hull_meV_per_atom": 57}, "notes_on_the_results": {"notes": ["By their coarse meshes of k-points, the list's energies can be several meV off.", "The polarisation is averaged over about 0.1 eV, and is negative since it favours the minority spin.", "DFT often gives a metal weak moments that the real one lacks, so this one's may not be real.", "This is the lowest state found from eight collinear starts. The list's distances and energies, per magnetic atom, are from rougher runs with fewer k-points, on the structure relaxed from parallel spins. With the two compared states relaxed and with the full k-points, the best other state lies 138 meV per magnetic atom higher. Most of the moment lies outside the spheres of the atoms that count as magnetic, so these energies aren't couplings between those atoms' spins. The atoms that count as magnetic here are half of the Ba.", "In its magnetic order, a distortion shifts atoms by up to 0.09 Å, which is averaged out in the structure that is given."]}}